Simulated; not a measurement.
{"formula": "Cs2PbZn2Se4", "space_group": "C2/m", "property": "band gap", "method": {"name": "HSE06, without phonons or spin–orbit coupling, but for the values that name the coupling", "program": "dft", "known_error": "In our tests on 56 compounds of Tl, Pb or Bi, HSE06 without spin–orbit coupling missed the measured gap by 0.5 eV on average, and was usually too wide."}, "notes": ["HSE06's band edges were sought on its k-mesh, at points where the ground state's bands lie at or near their edges, and where its own levels pointed to a narrower gap. So a place that symmetry doesn't fix is usually taken from those bands, and is only rough.", "The change that spin–orbit coupling makes to the gap is from HSE06 made self-consistent with it.", "In our tests on 16 gaps under 4 eV, HSE06 with the coupling was 0.2 eV narrower than measured on average, and it can be 1 eV narrower in an ionic crystal.", "Coordinates of k are in the reciprocal axes of the conventional cell."], "structure": {"cell": {"a": 16.297, "b": 4.223, "c": 8.365, "beta": 109.58}, "sites": [["Cs", "4i", 0.1312, 0, 0.5367], ["Pb", "2a", 0, 0, 0], ["Zn", "4i", 0.3283, 0, 0.0289], ["Se", "4i", 0.2049, 0, 0.1532], ["Se", "4i", 0.4707, 0, 0.2378]], "relaxed_in": "r²SCAN+rVV10", "starting_structure": "a calculated one from the Alexandria database"}, "values": {"band_gap_eV": 2.06, "gap_type": "indirect", "valence_top_at": "near k = (1, 0.19, −0.5)", "conduction_bottom_at": "zone-boundary point k = (0, 0, 0.5)", "least_direct_gap_eV": 2.32, "least_direct_gap_at": "near k = (0, 0.12, 0.47)", "band_gap_with_spin_orbit_eV": 1.85, "least_direct_gap_with_spin_orbit_eV": 2.1}, "ground_state": {"method": "r²SCAN+rVV10", "program": "dft", "energy_above_hull_meV_per_atom": 18, "band_gap_eV": 1.67, "band_gap_with_spin_orbit_eV": 1.47, "magnetic_order": "none"}, "run_times": {"this_property": ["HSE06 single point with band energies, 2 runs (9 atoms): 10 s (16 k-points, bands at 3 k-points) and 14 s (36 k-points, bands at 5 k-points) on 16 vCPUs (Intel Xeon).", "HSE06+SOC single point with band energies (9 atoms, 16 k-points, bands at 3 k-points): 2.8 min on 16 vCPUs (Intel Xeon).", "Together these used 51 vCPU-minutes."]}}